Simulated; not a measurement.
{"formula": "Na4Ni7(PO4)6", "space_group": "Cm", "property": "orbital make-up of the electronic states", "method": {"name": "r²SCAN+U (U = 2.4 eV on Ni), with Löwdin's projections of the states", "program": "our DFT code", "known_error": "In our tests on eleven compounds of Cr to Ni, VASP's U, which acts on other orbitals than our DFT code's, gave the d states 1 to 9 points more of the valence edge, in one made the lowest empty state another band's, and moved the d states' centre up by up to 0.4 eV and the anion's p down by up to 0.6 in the five where those were compared, while another choice of orbitals often changes a share by 10 to 60% of itself."}, "notes": ["Our DFT code projects the states on free atoms' orbitals, made orthogonal by Löwdin's method, and our own script averages over energy, so counts and shares are approximate.", "A shell's centre is the mean energy of the middle 80% of its filled states, over all its element's atoms, and its marks are the means around their 10% and 90% points. Its count includes its share of the bonds, so a formally empty shell has one too.", "What a shell has below the lowest energy that is counted, as in the 2s bands of N, O and F, is left out, so its count can be short.", "Energies are from the valence-band top, and states are counted down to −12 eV. A shell may have gaps between its marks, so its centre is a mean and needn't be a level. Weight in a distant band can pull a mark far out, and the centre too.", "The U lowers the filled states of the shell that it acts on and raises the empty ones, so these figures depend on its size.", "The shares of the highest filled and the lowest empty state are means over any states that are degenerate with them. Those within 0.3 eV can differ, since a flatter band nearby can outweigh that state.", "The rest of the states lies in shells that aren't named, such as most elements' outer s, or in no orbital, as between the atoms. Most metals' empty p shells aren't projected on, so their neighbours' counts and shares take in part of that weight.", "The remaining notes are on the crystal's structure and ground state.", "In our tests on oxides of divalent Mn or Ni, the gap in r²SCAN with a U was mostly too narrow, by up to 1.8 eV.", "r²SCAN+U can choose the wrong magnetic order, or give one to a crystal that really has none."], "structure": {"cell": {"a": 10.624, "b": 13.968, "c": 6.443, "beta": 104.84}, "sites": [["Na", "2a", 0, 0, 0], ["Na", "2a", 0.3472, 0, 0.0617], ["Na", "4b", 0.1604, 0.3747, -0.0024], ["Ni", "2a", 0.2733, 0, 0.5393], ["Ni", "4b", 0.1034, 0.188, 0.7202], ["Ni", "4b", 0.2728, 0.3752, 0.5374], ["Ni", "4b", 0.4435, 0.194, 0.357], ["P", "2a", 0.5821, 0, 0.5739], ["P", "2a", 0.9605, 0, 0.4966], ["P", "4b", 0.1799, 0.1887, 0.2587], ["P", "4b", 0.3663, 0.1922, 0.8217], ["O", "2a", 0.0698, 0, 0.3873], ["O", "2a", 0.4744, 0, 0.6875], ["O", "2a", 0.7186, 0, 0.7384], ["O", "2a", 0.8211, 0, 0.3436], ["O", "4b", 0.0815, 0.41, 0.4312], ["O", "4b", 0.0851, 0.2029, 0.4005], ["O", "4b", 0.1048, 0.1696, 0.0294], ["O", "4b", 0.2691, 0.1072, 0.7514], ["O", "4b", 0.2695, 0.2804, 0.2884], ["O", "4b", 0.2732, 0.2813, 0.79], ["O", "4b", 0.2813, 0.1063, 0.3286], ["O", "4b", 0.4438, 0.1698, 0.0492], ["O", "4b", 0.4631, 0.2065, 0.6823], ["O", "4b", 0.463, 0.4116, 0.6464]], "relaxed_in": "r²SCAN+U (U = 2.4 eV on Ni)", "starting_structure": "a measured one from the Crystallography Open Database"}, "values": {"filled_shells": {"Ni 3d": {"electrons_per_atom": 8.2, "centre_eV": -2.52, "lower_mark_eV": -5.3, "upper_mark_eV": -0.8}, "P 3p": {"electrons_per_atom": 1.0, "centre_eV": -5.63, "lower_mark_eV": -6.7, "upper_mark_eV": -2.7}, "O 2p": {"electrons_per_atom": 5.1, "centre_eV": -3.41, "lower_mark_eV": -6.8, "upper_mark_eV": -0.8}}, "shares_within_0.3_eV_of_the_valence_band_top_percent": {"O 2p": 70, "Ni 3d": 28, "the rest": 2}, "shares_within_0.3_eV_of_the_conduction_band_bottom_percent": {"Ni 3d": 86, "O 2p": 9, "P 3p": 1, "the rest": 4}, "shares_of_the_highest_filled_state_percent": {"O 2p": 69, "Ni 3d": 29, "the rest": 1}, "shares_of_the_lowest_empty_state_percent": {"Ni 3d": 88, "O 2p": 8, "P 3p": 1, "the rest": 3}}, "ground_state": {"method": "r²SCAN+U", "program": "our DFT code", "energy_above_hull_meV_per_atom": 2, "magnetic_order": "antiferromagnetic"}, "run_times": {"this_property": ["Our DFT code, r²SCAN+U single point with density of states (82 atoms, 3×3×3 k-mesh, 245-point k-mesh for the density of states, spin-polarised): 21 min on 16 vCPUs (AMD EPYC)."]}}